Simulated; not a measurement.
{"formula": "Na3Y3TeS8", "space_group": "R-3m", "property": "relaxed structure and formation energy", "method": {"name": "r²SCAN", "program": "dft", "known_error": "On compounds other than oxides and halides in our tests, it missed measured formation enthalpies by 0.06 eV per atom and volumes by 1.6% on average. Its competing phases and elements may have used any of our builds. Put on one zero, their energies agreed within 0.13 meV per atom in nine of ten, but about one magnetic run in fifty ended in another state."}, "notes": ["A learned potential took the relaxation's first steps, and DFT finished it. No distortion of lower symmetry was looked for, except any that an order of spins or orbitals brings, so the crystal may be unstable against one.", "The values with spin–orbit coupling rest on a further run, with no atom moved. All the others leave it out.", "The hull is built from a list of measured and predicted phases of these elements, in the same method. Most of those were relaxed by a learned potential and then loosely by DFT, which in a few left the potential's cell as it was.", "In our tests the cohesive energies of 22 transition metals missed by 0.4 eV per atom on average, and a compound carries its elements' errors in proportion.", "A label such as S1 counts that element's sites, in the structure's order.", "Our list of phases has no other structure of this formula, so none was compared.", "The gap in r²SCAN is typically 20 to 30% too narrow, by our tests."], "values": {"formation_energy_eV_per_atom": -1.7, "energy_above_hull_meV_per_atom": 17, "cohesive_energy_eV_per_atom": 4.47, "band_gap_eV": 2.08, "gap_is_direct": false, "least_direct_gap_eV": 2.27, "density_g_per_cm3": 3.31, "volume_Å3_per_atom": 24.06, "magnetic_order": "none", "formation_energy_with_spin_orbit_eV_per_atom": -1.696, "band_gap_with_spin_orbit_eV": 2.01, "least_direct_gap_with_spin_orbit_eV": 2.2, "dimensions_of_bonding": 3, "is_polar": false, "nearest_neighbours_Å": {"Te–S": 2.67, "Y–S": 2.74, "Na–S": 2.91}, "neighbours": {"Na": "6 S (4 at 2.91 and 2 at 2.92 Å) [NaS₆ octahedron, angles 83 to 97°]", "Y": "6 S (2 at 2.74 and 4 at 2.75 Å) [YS₆ octahedron, angles 85 to 95°]", "Te": "6 S at 2.67 Å [TeS₆ octahedron]", "S1": "3 Y at 2.74 Å and 3 Na at 2.92 Å", "S2": "1 Te at 2.67 Å, 2 Y at 2.75 Å and 2 Na at 2.91 Å"}, "shortest_distances_of_other_pairs_Å": {"Na–Na": 3.96, "Y–Y": 3.96}, "lowest_mixture_of_other_formulas": [{"formula": "NaYS2", "space_group": "R-3m", "share_of_atoms": 0.8, "formation_energy_eV_per_atom": -2.146, "structure_is_from": "the Materials Project"}, {"formula": "S", "share_of_atoms": 0.133}, {"formula": "Te", "share_of_atoms": 0.067}], "energy_above_that_mixture_meV_per_atom": 17}, "structure": {"cell": {"a": 7.916, "c": 19.947}, "sites": [["Na", "9d", 0.5, 0, 0.5], ["Y", "9e", 0.5, 0, 0], ["Te", "3a", 0, 0, 0], ["S", "6c", 0, 0, 0.2577], ["S", "18h", 0.1621, 0.8379, 0.0744]], "relaxed_in": "r²SCAN", "before_relaxation": {"source": "a calculated one from the Alexandria database", "space_group": "R-3m", "cell": {"a": 7.942, "c": 20.2}, "sites": [["Na", "9d", 0.5, 0, 0.5], ["Y", "9e", 0.5, 0, 0], ["Te", "3a", 0, 0, 0], ["S", "6c", 0, 0, 0.2582], ["S", "18h", 0.1621, 0.8379, 0.0738]]}}, "notes_on_the_results": {"notes": ["Through its 6 S, Na shares edges with 4 Na, 4 Y and 2 Te, and corners with 6 Y. Through its 6 S, Y shares edges with 4 Na, 4 Y and 2 Te, and corners with 6 Na. Through its 6 S, Te shares edges with 6 Na and 6 Y.", "The formation energy is relative to bcc Na, hcp Y (ferromagnetic in r²SCAN, unlike the real metal; the moments lower that metal by about 40 meV per Y atom), trigonal Te and orthorhombic S₈.", "No moments survive from a start with parallel spins.", "The band gap is indirect, from a point near k = (0.2, 0.4, 1) to the zone-boundary point k = (0.5, 0, 0.5). The least direct gap lies at the zone-boundary point k = (0.5, 0, 0.5). Here k is in the reciprocal axes of the conventional cell."]}, "run_times": {"relaxation_and_ground_state": ["The learned potential PET-MAD, first guess at the structure, which DFT may not use (15 atoms): 12 s on 4 vCPUs (Intel Xeon).", "r²SCAN single point, 3 runs (15 atoms): from 3 s (16 k-points) to 12 s (3×3×3 k-mesh, spin-polarised) on 4 vCPUs, summing to 22 s.", "r²SCAN relaxation (15 atoms, 3×3×3 k-mesh, 4 steps): 7 s on 4 vCPUs (AMD EPYC).", "r²SCAN single point with band energies (15 atoms, 3×3×3 k-mesh, bands at 41 k-points): 8 s on 16 vCPUs (Intel Xeon).", "r²SCAN single point with band energies, 2 runs (15 atoms, 3×3×3 k-mesh): 7 s (bands at 15 k-points) and 8 s (bands at 30 k-points) on 4 vCPUs (AMD EPYC).", "r²SCAN+SOC single point with band energies (15 atoms, 16 k-points, bands at 10 k-points): 13 s on 16 vCPUs (Intel Xeon).", "Together these used 9.3 vCPU-minutes."]}}